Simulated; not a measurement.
{"formula": "MnGa", "space_group": "P4/mmm", "property": "surface energy and work function", "of": {"face": "(0 0 1)", "terminations": ["Ga, with Mn at 1.83 Å beneath it as cut", "Mn, with Ga at 1.83 Å beneath it as cut"]}, "method": {"name": "r²SCAN on a slab", "program": "dft", "known_error": "In our r²SCAN tests on four faces of Fe and Ni, work functions were 0.25 to 1.0 eV too low, and Fe's mean surface energy matched measurement; other magnets' are untested."}, "notes": ["The slab was started in the crystal's magnetic order, and no other was tried at the face.", "The surface stress is rough: in our test on one face of a metal, it went from 0.8 to 1.9 N/m with the mesh and the thickness.", "The moments are sizes, for each element's outermost atoms, however deep those lie. Each is within a sphere whose radius is about 0.4 of its atom's shortest bond, so a change in that bond at the face changes the value by that alone.", "The cut breaks 51.8 Mn–Ga (2.68 Å) bonds per nm², for the two new faces together.", "The slab's two sides differ, so its energy and stress are their means, and any pair of numbers is in the order of the terminations.", "The slab is bare and stoichiometric. A learned potential (PET-OMat) chose its cut and starting positions, from which r²SCAN relaxed it, with its middle held. A reconstruction may have been missed, and no other thickness was tried.", "The remaining notes are on the crystal's structure and ground state.", "r²SCAN can give a metal moments that are too large, or that the real one lacks, and can choose the wrong order.", "r²SCAN's large moments on Mn made several metals' volumes over 5% too large in our tests."], "caution": "The crystal's structure or ground state is in some doubt; see the notes after the results.", "structure": {"cell": {"a": 2.78, "c": 3.654}, "sites": [["Mn", "1a", 0, 0, 0], ["Ga", "1d", 0.5, 0.5, 0.5]], "relaxed_in": "r²SCAN", "starting_structure": "a calculated one from the Materials Project", "slab": {"atoms": 8, "thickness_A": 14.6, "surface_cell": {"a": 2.78, "b": 2.78, "gamma": 90.0}}}, "values": {"mean_surface_energy_J_per_m2": 1.84, "work_function_eV": [4.72, 3.88], "mean_tensile_surface_stress_averaged_over_directions_N_per_m": 0.0, "outer_atoms_move_out_from_slab_middle_A": [{"Ga": -0.02}, {"Mn": -0.08}], "moment_within_spheres_of_topmost_atoms_μB": [{"Mn": 3.4}, {"Mn": 3.89}], "their_moment_within_spheres_in_the_crystal_μB": [{"Mn": 3.44}, {"Mn": 3.44}]}, "ground_state": {"method": "r²SCAN", "program": "dft", "energy_above_hull_meV_per_atom": 0, "magnetic_order": "antiferromagnetic"}, "notes_on_the_results": {"notes": ["The remaining notes are on the crystal's structure and ground state.", "Against the structure on which the magnetic orders were first compared, the lowest one's relaxation strains the crystal by up to 3.6%."]}, "run_times": {"this_property": ["The learned potential PET-OMat, first guess at the structure, which DFT may not use (4 atoms): 9 s on 4 vCPUs (AMD EPYC).", "The learned potential PET-OMat, screening and relaxations of candidate slabs, 3 runs (at most 96 atoms): from 18 s (1 face) to 73 s (12 faces) on 16 vCPUs (Intel Xeon), summing to 1.9 min.", "r²SCAN relaxation in a fixed cell, 5 runs (spin-polarised, cell with vacuum): from 44 s (8 atoms, 169 k-points, 4 steps) to 2.5 min (16 atoms, 65 k-points, 5 steps) on 16 vCPUs (AMD EPYC), summing to 7.1 min.", "r²SCAN single point, 4 runs (spin-polarised, cell with vacuum): from 57 s to 87 s (both of those: 16 atoms, 160 k-points) on 16 vCPUs (AMD EPYC), summing to 4.7 min.", "r²SCAN single point, 4 runs (spin-polarised): from 48 s (4 atoms, 3,600 k-points) to 2.8 min (8 atoms, 400 k-points, cell with vacuum) on 4 vCPUs (Intel Xeon), summing to 6.1 min.", "Together these used 4.1 vCPU-hours.", "These runs were for 5 cuts of its faces together."]}}